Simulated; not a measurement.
{"formula": "NaTlAc2Te4", "space_group": "P2/m", "property": "band gap", "method": {"name": "HSE06, without phonons or spin–orbit coupling, but for the values that name the coupling", "program": "dft", "known_error": "In our tests on 150 semiconductors to which it gave 1 to 4 eV, HSE06 missed the measured gap by 0.3 eV on average, and was up to about 1 eV too narrow in ionic ones."}, "notes": ["The change that spin–orbit coupling makes to the gap is from HSE06 made self-consistent with it.", "In our tests on 16 gaps under 4 eV, HSE06 with the coupling was 0.2 eV narrower than measured on average, and it can be 1 eV narrower in an ionic crystal.", "Coordinates of k are in the reciprocal axes of the conventional cell."], "structure": {"cell": {"a": 8.284, "b": 4.775, "c": 8.227, "beta": 109.61}, "sites": [["Na", "1a", 0, 0, 0], ["Tl", "1e", 0.5, 0.5, 0], ["Ac", "1f", 0, 0.5, 0.5], ["Ac", "1g", 0.5, 0, 0.5], ["Te", "2m", 0.2438, 0, 0.7395], ["Te", "2n", 0.2492, 0.5, 0.257]], "relaxed_in": "r²SCAN+rVV10", "starting_structure": "a calculated one from the Alexandria database"}, "values": {"band_gap_eV": 1.75, "gap_type": "indirect", "valence_top_at": "zone-boundary point k = (0, 0, 0.5)", "conduction_bottom_at": "zone-boundary point k = (0.5, 0.5, −0.5)", "least_direct_gap_eV": 2.15, "least_direct_gap_at": "zone-boundary point k = (0, 0, 0.5)", "band_gap_with_spin_orbit_eV": 1.66, "least_direct_gap_with_spin_orbit_eV": 2.04}, "ground_state": {"method": "r²SCAN+rVV10", "program": "dft", "energy_above_hull_meV_per_atom": 21, "band_gap_eV": 1.5, "band_gap_with_spin_orbit_eV": 1.42, "magnetic_order": "none"}, "run_times": {"this_property": ["HSE06 single point with band energies (8 atoms, 45 k-points, bands at 6 k-points): 41 s on 32 vCPUs (Intel Xeon).", "HSE06 single point (8 atoms, 12 k-points): 13 s on 16 vCPUs (Intel Xeon).", "HSE06+SOC single point (8 atoms, 12 k-points): 4.7 min on 32 vCPUs (Intel Xeon).", "Together these used 2.9 vCPU-hours."]}}